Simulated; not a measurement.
{"formula": "Er2Ge2O7", "space_group": "P4_12_12", "property": "point defect", "of": {"defect": "N on O's site", "site": ["O", "8b", 0.0645, 0.6623, 0.179]}, "method": {"name": "HSE06 supercell at one k-point, with the atoms held where r²SCAN left them after a search in PBEsol, and corrected for its size", "program": "VASP 6.6.1, with our DFT code for the band gap and the permittivities, and pydefect 0.10.1 for the correction"}, "notes": ["Only the nearest neighbours are listed, so longer bonds may be left out.", "The remaining notes are on the crystal's structure and ground state.", "A real form can lie above another if it is made at high pressure or temperature. DFT can also misrank two forms, as r²SCAN puts rutile above anatase, and hcp Co above bcc.", "Er is calculated as trivalent, with its 4f electrons held in the core, so their moment and levels are left out. Its PAW file is pslibrary's, regenerated with an added f projector that was set by agreement with VASP.", "The gap in r²SCAN is usually too narrow, but the 4f levels that are left out, above all Pr's and Tb's, can really lie inside a wide gap, and make the real one narrower still."], "caution": "Some of these results are doubtful; see the notes after them.", "structure": {"cell": {"a": 6.754, "c": 12.304}, "sites": [["Er", "8b", 0.1265, 0.3546, 0.1145], ["Ge", "8b", 0.1005, 0.151, 0.6315], ["O", "4a", 0.8041, 0.8041, 0], ["O", "8b", 0.0342, 0.0778, 0.872], ["O", "8b", 0.0645, 0.6623, 0.179], ["O", "8b", 0.1432, 0.3192, 0.2942]], "relaxed_in": "r²SCAN", "starting_structure": "a measured one from the Crystallography Open Database"}, "values": {"host_band_gap_eV": 5.77, "stable_charges": null, "transition_levels": [{"charges": "+3/+2", "above_valence_band_eV": 0.75, "below_conduction_band_eV": 5.02}, {"charges": "+2/0", "above_valence_band_eV": null, "below_conduction_band_eV": null}, {"charges": "0/-1", "above_valence_band_eV": 2.49, "below_conduction_band_eV": 3.28}]}, "ground_state": {"method": "r²SCAN", "program": "our DFT code", "energy_above_hull_meV_per_atom": 16, "magnetic_order_without_4f_moments": "none"}, "notes_on_the_results": {"notes": ["Charges from +3 to −1 were calculated, in a supercell of 88 atoms whose images lie 9.6 Å apart. There, at one mean-value k-point, away from Γ, VASP relaxed 18 defect structures with PBEsol, and then, with r²SCAN, the best at each charge that the defect held. A relaxation stops, often at its first step in the second functional, once it is predicted to gain under 4 meV more in the first or 8 meV in the second, and that gain is counted. One that runs out of steps may have up to 50 meV left. The size correction (after Kumagai and Oba) uses a static permittivity of 10.1 to 11.7 by axis. Of three sites it is on the one that is lowest at a charge of −1, by 0.22 and 0.38 eV in PBEsol. Its other charges were started only there, and on another site its levels may differ. Of the four sites that O has, only three were calculated.", "VASP then ran HSE06 on five of the defect's structures and on the perfect cell, with the atoms held. Those are the states that were stable in r²SCAN or might become so, and the hybrid hasn't tested any other charge. The valence-band top is the perfect cell's highest level, moved by r²SCAN's step from its k-point to the true top, and the gap of 5.8 eV is HSE06's by our DFT code. The 4f electrons of Er are held in the core, so any band edge, level or trapping that they would bring is left out.", "The study in r²SCAN has these doubts. The closed shell at a charge of +1 came out unstable beside a stable open one, from whose structure it wasn't started. So a lower form or spin of it may have been missed, and its energy and levels aren't settled. The hybrid ran only on its structures, so a level beside a charge of +1 isn't settled here either.", "As the Fermi level rises through the gap, the defect's charge seems to go from +3 to +2, then 0, then −1. (+3/+2) lies 0.75 eV above the valence-band top and 5.02 eV below the conduction-band bottom. (+2/0) isn't settled, and came out 1.77 eV above the valence-band top and 4.00 eV below the conduction-band bottom. It takes more than one electron at once (negative U), and there the charge +1 lies 0.57 eV higher. (0/−1) lies 2.49 eV above the valence-band top and 3.28 eV below the conduction-band bottom.", "Counting from the valence-band top, the study from r²SCAN's energies, in the same gap, has (+3/+2) at 0.62 eV; (+2/0) at 1.64 eV; (0/−1) at 2.53 eV. Not all of that study's levels are settled.", "At a charge of −1, it has 1 Ge at 1.77 Å and 3 Er at 2.20 to 2.41 Å, where O had 1 Ge at 1.78 Å and 3 Er at 2.26 to 2.52 Å. At a charge of 0, with one unpaired electron and 71% of the atoms' spin on one N, it has 1 Ge at 1.82 Å and 3 Er at 2.33 to 2.62 Å, where O had 1 Ge at 1.78 Å and 3 Er at 2.26 to 2.52 Å. At a charge of +2, with one unpaired electron and 93% of the atoms' spin on one N and one O, it has 1 O at 1.33 Å, 1 Ge at 1.86 Å and 1 Er at 2.36 Å, where O had 1 Ge at 1.78 Å and 3 Er at 2.26 to 2.52 Å (of which 2 Er are now 2.99 to 3.11 Å away), and lies 1.0 Å off the site, and one Ge atom has moved 1.0 Å off its site. At a charge of +3, it has 2 O at 1.37 to 1.56 Å, 1 Ge at 1.95 Å and 1 Er at 2.63 Å, where O had 1 Ge at 1.78 Å and 3 Er at 2.26 to 2.52 Å (of which 2 Er are now 2.75 to 3.64 Å away), and lies 1.2 Å off the site, and 2 O atoms have moved 0.8 to 1.0 Å towards the defect's site.", "In the study in r²SCAN, the last hole at a charge of +3 is bound hardly more deeply, if at all, than one that traps itself in the perfect crystal, which gains 0.91 eV with its self-interaction avoided. So it may belong or pass to the host, and that charge may not be stable. HSE06 often makes so wide a gap too narrow, by a few tenths of an eV or, in the widest, by over 2 eV, so levels may lie further from one edge or both than is given, and one just inside the true gap may be missed.", "The remaining notes are on the crystal's structure and ground state.", "The crystal lies 16 meV per atom above another structure of this formula, one built by analogy with a form of Ho₂Ge₂O₇, in space group Fd-3m."], "on_the_method": {"known_error": "Only two deep acceptors' levels were checked, which were 0.06 and 0.13 eV deeper than measured."}}, "run_times": {"this_property": ["Our DFT code, r²SCAN single point (44 atoms, 16 k-points): 27 s on 4 vCPUs (Intel Xeon).", "Our DFT code, HSE06 single point (44 atoms, 8 k-points): 1.7 min on 16 vCPUs (Intel Xeon).", "Our DFT code, r²SCAN single point with band energies (44 atoms, 75 k-points, bands at 4 k-points): 20 s on 16 vCPUs (Intel Xeon).", "Our DFT code, r²SCAN DFPT Γ-point phonons, permittivity and Born charges with their ground state (44 atoms, 16 k-points, 72-point k-mesh for the field's response in a reduced basis): 38 min on 16 vCPUs (Intel Xeon).", "pydefect, finite-size charge corrections, 23 runs: 2 to 3 s each on 4 vCPUs (AMD EPYC), summing to 58 s.", "Its runs, timed or not, include those on the perfect crystal, and the semilocal search for the defect's structures."]}}